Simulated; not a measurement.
{"formula": "NaMg3Al6Si6O18(BO3)3(OH)4", "space_group": "R3m", "property": "band gap under pressure", "method": {"name": "r²SCAN, from cells of slightly less and more volume with the shape and atoms relaxed, at 0 K", "program": "dft", "known_error": "In our tests of r²SCAN on nine mostly stiff crystals without moments, the gap's dE/d ln V was on average 1.0 eV from the measured one and its dE/dP 7 meV per GPa, though a soft crystal's error per GPa can be many times that."}, "notes": ["The remaining notes are on the crystal's structure and ground state.", "The gap in r²SCAN is typically 20 to 30% too narrow, by our tests."], "values": {"gap_slope_with_pressure_meV_per_GPa": 45.4, "gap_slope_with_log_volume_eV": -5.47, "least_direct_gap_slope_with_log_volume_eV": -5.32, "hydrostatic_bulk_modulus_GPa": 121}, "structure": {"cell": {"a": 15.968, "c": 7.185}, "sites": [["Na", "3a", 0, 0, 0.0007], ["Mg", "9b", 0.0632, 0.9368, 0.6303], ["Al", "18c", 0.0352, 0.405, 0.3109], ["H", "3a", 0, 0, 0.3476], ["H", "9b", 0.1346, 0.8654, 0.8797], ["Si", "18c", 0.0018, 0.1923, 0.259], ["B", "9b", 0.2233, 0.7767, 0.47], ["O", "3a", 0, 0, 0.4801], ["O", "9b", 0.0925, 0.9075, 0.1688], ["O", "9b", 0.1351, 0.8649, 0.7453], ["O", "9b", 0.2405, 0.7595, 0.8562], ["O", "9b", 0.2716, 0.7284, 0.4459], ["O", "18c", 0.0093, 0.1984, 0.4809], ["O", "18c", 0.0483, 0.3811, 0.8422], ["O", "18c", 0.1228, 0.3952, 0.4809]], "relaxed_in": "r²SCAN", "starting_structure": "a calculated one from the Materials Cloud three-dimensional crystals database, as copied in the data set Massive Atomic Diversity"}, "ground_state": {"method": "r²SCAN", "program": "dft", "energy_above_hull_meV_per_atom": 0, "band_gap_eV": 5.62, "magnetic_order": "none"}, "notes_on_the_results": {"notes": ["With 2% less and more volume (steps of 0.02 in ln V), and the shape and atoms relaxed, the pressure changes by +2.51 and −2.31 GPa, which is a bulk modulus of 121 GPa. Each 1% of volume changes a by 0.22% and c by 0.56%.", "The r²SCAN gap changes by +110 meV when squeezed and by −109 meV when stretched, so dE/d ln V is −5.47 eV and dE/dP is 45.4 meV per GPa.", "The least direct gap changes by +106 meV when squeezed and by −107 meV when stretched, so its dE/d ln V is −5.32 eV and its dE/dP is 44.1 meV per GPa."]}, "run_times": {"this_property": ["r²SCAN relaxation in a fixed cell, 5 runs (54 atoms, 112 k-points): from 45 s (3 steps) to 74 s (6 steps) on 16 vCPUs (AMD EPYC), summing to 4.8 min.", "r²SCAN single point with band energies, 3 runs (54 atoms, bands at 27 k-points): from 19 s (20 k-points) to 29 s (28 k-points) on 16 vCPUs (AMD EPYC), summing to 70 s.", "Together these used 96 vCPU-minutes."]}}